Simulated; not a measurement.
{"formula": "Gd2CoGe2", "space_group": "C2/m", "property": "magnetic moments under pressure", "method": {"name": "r²SCAN, from cells of slightly less and more volume with the shape and atoms relaxed, at 0 K", "program": "dft", "known_error": "In our tests of r²SCAN on three strongly magnetic metals, the net moment's fall with pressure was within 12% of the measured one in two of them, but three times too small in YFe₂, and in 29 crystals whose d ln m/d ln V was 1 or more, another meta-GGA found no magnetic order in half, and typically differed by a factor of two in the rest."}, "notes": ["The remaining notes are on the crystal's structure and ground state.", "r²SCAN puts the magnetic metals Cr, Fe and Co too low in energy beside many of their compounds, so one that has been made can seem unstable, most of all where that element is among its competing phases.", "r²SCAN can give a metal moments that are too large, or that the real one lacks, and can choose the wrong order."], "values": {"log_moment_slope_with_log_volume": 0.19, "hydrostatic_bulk_modulus_GPa": 83.6}, "structure": {"cell": {"a": 10.717, "b": 4.218, "c": 10.326, "beta": 119.03}, "sites": [["Gd", "4i", 0.0038, 0, 0.3285], ["Gd", "4i", 0.1859, 0, 0.1002], ["Co", "4i", 0.2777, 0, 0.6206], ["Ge", "4i", 0.3466, 0, 0.4285], ["Ge", "4i", 0.4953, 0, 0.1285]], "relaxed_in": "r²SCAN", "starting_structure": "a calculated one from the Open Quantum Materials Database"}, "ground_state": {"method": "r²SCAN", "program": "dft", "energy_above_hull_meV_per_atom": 2, "magnetic_order": "antiferromagnetic"}, "notes_on_the_results": {"notes": ["With 2% less and more volume (steps of 0.02 in ln V), and the shape and atoms relaxed, in the same magnetic order, the pressure changes by +1.75 and −1.60 GPa, which is a bulk modulus of 83.6 GPa. Each 1% of volume changes a by 0.41%, b by 0.26% and c by 0.33%, and the angles too.", "The integral of the spin density's size, which is 3.38 μB per atom, changes by −0.40% when squeezed and by +0.36% when stretched, so d ln m/d ln V is 0.19."]}, "run_times": {"this_property": ["r²SCAN relaxation in a fixed cell, 7 runs (20 atoms, 288 k-points, spin-polarised): from 1.9 min (2 steps) to 3.7 min (4 steps) on 16 vCPUs (AMD EPYC), summing to 18 min."]}}